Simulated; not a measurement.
{"formula": "CaMnP4O12", "space_group": "C2/c", "property": "orbital make-up of the electronic states", "method": {"name": "r²SCAN+U (U = 1.7 eV on Mn), with Löwdin's projections of the states", "program": "our DFT code", "known_error": "In our tests on eleven compounds of Cr to Ni, VASP's U, which acts on other orbitals than our DFT code's, gave the d states 1 to 9 points more of the valence edge, in one made the lowest empty state another band's, and moved the d states' centre up by up to 0.4 eV and the anion's p down by up to 0.6 in the five where those were compared, while another choice of orbitals often changes a share by 10 to 60% of itself."}, "notes": ["Our DFT code projects the states on free atoms' orbitals, made orthogonal by Löwdin's method, and our own script averages over energy, so counts and shares are approximate.", "A shell's centre is the mean energy of the middle 80% of its filled states, over all its element's atoms, and its marks are the means around their 10% and 90% points. Its count includes its share of the bonds, so a formally empty shell has one too.", "Energies are from the valence-band top, and states are counted down to −12 eV. A shell may have gaps between its marks, so its centre is a mean and needn't be a level. Weight in a distant band can pull a mark far out, and the centre too.", "The U lowers the filled states of the shell that it acts on and raises the empty ones, so these figures depend on its size.", "The shares of the highest filled and the lowest empty state are means over any states that are degenerate with them. Those within 0.3 eV can differ, since a flatter band nearby can outweigh that state.", "The empty d shell of Ca is projected on for the shares, and not for the counts.", "The d shell of Ca is wide enough to take in part of the neighbours' states, so its weight in the filled states can be too high.", "The remaining notes are on the crystal's structure and ground state.", "In our tests on oxides of divalent Mn or Ni, the gap in r²SCAN with a U was mostly too narrow, by up to 1.8 eV.", "r²SCAN+U can choose the wrong magnetic order, or give one to a crystal that really has none."], "caution": "Some of these results are doubtful; see the notes after them.", "structure": {"cell": {"a": 12.406, "b": 8.751, "c": 10.178, "beta": 119.22}, "sites": [["Ca", "4e", 0, 0.5453, 0.25], ["Mn", "4c", 0.25, 0.25, 0], ["P", "8f", 0.0041, 0.2224, 0.4726], ["P", "8f", 0.1902, 0.0034, 0.6933], ["O", "8f", 0.0393, 0.3596, 0.4189], ["O", "8f", 0.051, 0.2436, 0.9253], ["O", "8f", 0.0878, 0.1211, 0.1702], ["O", "8f", 0.1217, 0.1129, 0.5504], ["O", "8f", 0.2109, 0.4248, 0.8269], ["O", "8f", 0.2271, 0.0851, 0.8355]], "relaxed_in": "r²SCAN+U (U = 1.7 eV on Mn)", "starting_structure": "a calculated one from the Materials Project"}, "values": {"filled_shells": {"Mn 3d": {"electrons_per_atom": 5.1, "centre_eV": -1.64, "lower_mark_eV": -4.7, "upper_mark_eV": 0.0}, "P 3p": {"electrons_per_atom": 1.1, "centre_eV": -6.66, "lower_mark_eV": -10.7, "upper_mark_eV": -3.0}, "O 2p": {"electrons_per_atom": 5.0, "centre_eV": -4.03, "lower_mark_eV": -7.8, "upper_mark_eV": -1.8}}, "shares_within_0.3_eV_of_the_valence_band_top_percent": {"Mn 3d": 64, "O 2p": 29, "P 3p": 1, "the rest": 6}, "shares_within_0.3_eV_of_the_conduction_band_bottom_percent": {"Mn 3d": 5, "O 2p": 4, "P 3p": 1, "the rest": 90}, "shares_of_the_highest_filled_state_percent": {"Mn 3d": 65, "O 2p": 28, "P 3p": 1, "the rest": 7}, "shares_of_the_lowest_empty_state_percent": {"O 2p": 3, "Mn 3d": 1, "P 3p": 1, "the rest": 95}}, "ground_state": {"method": "r²SCAN+U", "program": "our DFT code", "energy_above_hull_meV_per_atom": 1, "magnetic_order": "antiferromagnetic"}, "notes_on_the_results": {"notes": ["What a shell has below the lowest energy that is counted, as in the 2s bands of N, O and F, is left out, so its count can be short. That limit may run through a band here, so the marks and centres of P 3p may depend on it.", "The rest of the states lies in shells that aren't named, such as most elements' outer s, or in no orbital, as between the atoms. At the conduction-band bottom it is so large that the named shells are a poor description. Most metals' empty p shells aren't projected on, so their neighbours' counts and shares take in part of that weight."]}, "run_times": {"this_property": ["Our DFT code, r²SCAN+U single point with density of states, 2 runs (36 atoms, 4×4×4 k-mesh, 9×9×9 k-mesh for the density of states, spin-polarised): 7.0 to 12 min each on 16 vCPUs (AMD EPYC).", "Of these, the runs added for the analysis of the shells (methods run: r²SCAN+U) used 1.9 vCPU-hours.", "Of these, the runs added for the analysis of the band edges (methods run: r²SCAN+U) used 3.2 vCPU-hours.", "A calculation may also rest on runs that weren't added for it."]}}